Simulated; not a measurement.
{"material": "amorphous Si₇₉P₂₁ oxide", "nominal_atomic_percent": {"O": 67.79, "P": 6.76, "Si": 25.44}, "how_its_cells_were_made": "The learned potential PET-MAD-S 1.6 cooled 6 melts of about 99 atoms (starting temperature 4400 to 4500 K) at 96 to 99 K/ps, with its pressure corrected to DFT's, to 45% of their starting temperature, and then to 300 K in a few ps. VASP, in r²SCAN+rVV10 without spin, then relaxed each glass's atoms and volume at 0 K. Springs kept the hot anions from pairing. So fast a quench leaves more disorder than a real glass has, and the composition may really crystallise or unmix.", "cell": "Number 6 of 6. One cell's values scatter about the glass's.", "atoms_in_the_cell": {"O": 67, "P": 6, "Si": 26}, "structure": {"method": "A learned potential's quench, last relaxed in r²SCAN+rVV10 by our DFT code.", "cubic_cell_side_angstrom": 11.199, "positions_angstrom": {"O": [[9.25, 8.12, 10.1], [3.33, 9.03, 0.43], [5.77, 9.31, 7.38], [10.06, 7.72, 1.29], [9.75, 8.7, 7.44], [9.41, 0.09, 7.2], [10.78, 9.95, 5.36], [1.88, 8.26, 8.37], [8.35, 5.13, 1.6], [8.87, 1.88, 8.8], [7.49, 4.21, 3.96], [0.0, 1.09, 2.07], [3.28, 10.31, 7.5], [2.1, 3.26, 0.33], [4.64, 2.07, 9.41], [10.1, 3.31, 1.04], [5.71, 8.69, 1.68], [3.07, 4.06, 4.93], [0.05, 8.97, 2.95], [4.59, 2.1, 4.18], [8.23, 3.83, 10.4], [7.44, 7.29, 7.85], [7.04, 1.75, 4.88], [3.41, 8.6, 2.96], [4.78, 4.58, 8.5], [0.21, 6.16, 8.31], [6.98, 0.5, 7.87], [4.41, 11.2, 10.9], [6.19, 6.23, 11.0], [1.51, 10.86, 3.78], [10.01, 5.64, 10.88], [0.61, 10.42, 7.74], [6.69, 8.87, 9.73], [4.21, 8.91, 5.43], [2.07, 10.49, 9.88], [8.69, 10.66, 9.49], [9.73, 7.19, 3.67], [8.77, 1.07, 1.07], [7.99, 9.61, 0.61], [3.58, 3.85, 2.37], [0.75, 6.52, 2.57], [8.13, 8.06, 5.5], [2.65, 6.03, 9.45], [9.22, 2.25, 3.37], [4.38, 2.18, 0.79], [6.47, 1.33, 11.03], [2.11, 2.04, 3.29], [9.77, 4.3, 8.34], [7.19, 6.72, 3.42], [9.52, 6.16, 6.73], [4.85, 7.21, 8.6], [0.19, 4.48, 6.38], [3.15, 5.91, 6.94], [0.6, 7.46, 10.5], [6.54, 11.13, 2.09], [6.89, 2.45, 2.25], [2.28, 0.14, 1.27], [5.8, 5.08, 2.05], [5.37, 4.97, 6.02], [7.92, 9.17, 3.16], [5.25, 2.52, 6.72], [4.31, 4.56, 0.14], [3.7, 6.54, 4.5], [4.12, 6.7, 1.25], [7.22, 3.86, 7.86], [1.72, 8.45, 4.93], [5.08, 0.1, 5.77]], "P": [[3.43, 3.47, 0.88], [4.94, 1.44, 10.67], [8.36, 0.48, 8.31], [10.86, 7.49, 2.62], [10.6, 5.2, 7.36], [5.21, 5.71, 0.75]], "Si": [[8.45, 3.48, 8.83], [10.46, 10.07, 6.94], [4.16, 8.29, 1.59], [10.28, 7.22, 10.96], [3.32, 2.99, 3.76], [7.02, 9.6, 1.89], [7.25, 5.26, 2.76], [1.99, 9.88, 8.38], [2.94, 10.54, 0.04], [8.72, 7.56, 6.92], [9.17, 4.46, 0.38], [6.15, 8.13, 8.4], [4.58, 10.0, 6.56], [8.24, 7.81, 3.94], [9.87, 1.95, 1.9], [3.83, 5.35, 5.58], [1.49, 0.74, 2.57], [5.69, 3.95, 7.31], [7.67, 2.62, 3.69], [8.14, 9.3, 10.25], [3.24, 8.08, 4.48], [0.74, 9.57, 4.3], [7.18, 1.18, 1.3], [5.5, 1.6, 5.44], [3.88, 5.93, 8.4], [1.35, 6.96, 9.16]]}}, "density": {"method": "The volume that VASP's r²SCAN+rVV10 gave after the learned potential's quench.", "known_error": "It was 4% from the measured density (root mean square) in 45 oxide glasses and dense films.", "g_per_cm3": 2.35}, "thermal_conductivity": {"method": "Calculated by the harmonic theory of Allen and Feldman, in r²SCAN+rVV10 without spin, by our plane-wave PAW DFT code. That relaxed the cell's atoms again at its volume, to 0.003 eV/Å, and found its force constants by perturbation theory, at 500 eV and Γ. They were interpolated to 4×4×4 wavevectors, with the long-ranged forces of the Born charges. A mode's diffusivity sums its couplings to the others by the heat flux, and we gave that sum's delta function a Gaussian's standard deviation of 1.5 meV, which is four spacings of the lower half of the modes. The modes have Bose–Einstein statistics, and the structure is frozen at every temperature. Anharmonicity, the long free paths of sound waves, any electrons' heat and a film's interfaces are left out.", "known_error": "It usually reads low, and it failed its check on films. For about 55 bulk oxide glasses at room temperature, it gave a median 0.8 of the measured value, and 0.65 to 1.1 for eight in ten. About a quarter of those were measured as diffusivities, which we multiplied by our own heat capacities. For 19 oxide and nitride films the median was 0.8 too, but that range was 0.5 to 1.6, and it predicted the changes between one laboratory's films no better than assuming none. In–Zn and In–Ga–Zn oxides read 0.45 to 0.75, and no oxide of Hf or Zr could be checked. Other temperatures are nearly unchecked, and the cold values can be much lower still, as Si₃N₄'s was at 100 K.", "at_300_k_w_per_m_k": 0.923, "along_x_y_and_z_at_300_k_w_per_m_k": [0.884, 1.04, 0.844], "by_temperature_w_per_m_k": {"100 K": 0.457, "150 K": 0.637, "200 K": 0.763, "250 K": 0.854, "300 K": 0.923, "400 K": 1.02, "500 K": 1.08, "600 K": 1.11}}, "dielectric_response": {"method": "Perturbation theory in r²SCAN+rVV10 by our DFT code, on a shifted 2×2×2 mesh, with the ions' part from the harmonic modes at Γ. One soft mode can dominate that part in a cell.", "known_error": "These weren't themselves checked against measurements. In 356 oxide cells both constants were a median 2% above those of a method in VASP, whose static constant erred by about 25% against measured oxides. That one was 1.6 to 1.8 times too high for five of nine films with much La or Zr, and only 0.4 to 0.6 of the four highest measured constants, those of Nb₂O₅, SrTa₂O₆, LaLuO₃ and a bismuth borate.", "electronic_dielectric_constant": 2.22, "static_dielectric_constant": 4.06, "mean_born_charges_e": {"O": -1.58, "P": 3.38, "Si": 3.3}}, "run_times": ["r²SCAN+rVV10 relaxation, perturbation theory with a field and Allen–Feldman sums in our DFT code (99 atoms): 409 s on 16 vCPUs (AMD EPYC)."]}